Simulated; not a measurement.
{"formula": "Zr3Nb2Ir3", "space_group": "P6_3/mcm", "property": "optical response and colour of a metal", "method": {"name": "r²SCAN", "program": "dft", "known_error": "In our tests on 21 metals, its reflectance near 633 nm missed the measured one by 4 percentage points in the median, but by 19 to 28 in copper, TiN and AuAl₂, and in an earlier test by 38 in VN."}, "notes": ["The spectrum is that of independent particles, without local fields or spin–orbit coupling. The free electrons' damping isn't calculated, but taken as 0.1 eV. The transitions between bands are smeared by 0.1 eV, and their lifetimes, which would smooth peaks and dips, are left out.", "A reflectance is a flat surface's at normal incidence, and the colour is that of its mirror reflection in daylight. They and ε are means over polarisations. The film is free-standing and has that mean ε, and the sunlight is AM1.5G. The sphere is far smaller than the wavelength, and a value for a range is a mean over photon energy. The dip is the lowest clear local minimum from 390 to 750 nm, and its place is only rough.", "The lowest plasmon is taken as the first energy at which ε₁ rises through zero with an ε₂ under 2, or under 5 if that zero is sharp. The strongest peak of energy loss can lie far higher. Over 8 eV ε₁ often grazes zero, so the plasmon can be many eV wide, and another zero could have counted. Its energy hasn't been tested against measurement."], "structure": {"cell": {"a": 8.037, "c": 5.272}, "sites": [["Zr", "6g", 0.2465, 0, 0.25], ["Nb", "4d", "1/3", "2/3", 0], ["Ir", "6g", 0.5952, 0, 0.25]], "relaxed_in": "r²SCAN", "starting_structure": "a guess, made by putting other elements into another crystal's structure, and relaxing or resizing it with learned potentials"}, "values": {"unscreened_plasma_energy_of_free_electrons_eV": 3.49, "least_unscreened_plasma_energy_over_polarisations_eV": 2.47, "polarisation_of_plasmon_and_onset": "along c", "lowest_plasmon_eV": 15.5, "interband_onset_eV": null, "reflectance_percent": {"450 nm": 54, "550 nm": 56, "633 nm": 55, "650 nm": 56}, "permittivity_at_633_nm": {"ε1": 4.5, "ε2": 26}, "dip_in_reflectance": {"wavelength_nm": 390, "reflectance_percent": 50}, "interband_ε2": {"0.5 eV": 64, "0.75 eV": 39, "1 eV": 32, "1.25 eV": 27, "1.5 eV": 32, "2 eV": 25, "3 eV": 19, "5 eV": 13}, "colour_CIELAB": {"L*": 79, "a*": -1, "b*": 2, "C*": 2}, "sunlight_absorbed_by_an_opaque_piece_percent": 41, "daylight_through_a_10_nm_film_percent": 17, "width_of_hyperbolic_range_eV": 0.0, "absorption_of_a_small_sphere_in_water_um2_per_um3": {"400 to 700 nm": 11, "700 to 1350 nm": 4.0}, "mean_interband_ε2_from_800_to_2500_nm": 36}, "ground_state": {"method": "r²SCAN", "program": "dft", "energy_above_hull_meV_per_atom": 0, "magnetic_order": "none"}, "notes_on_the_results": {"notes": ["The free electrons' plasma energy is 3.49 eV (2.5 across c and 4.9 along c). The plasmon is given for light polarised along c, where the crystal conducts best. That polarisation's ε₁ first rises through zero at 1.27 eV, but with an ε₂ of 21 that is too damped to count as a plasmon. The lowest zero that is sharp, or has little loss, is the plasmon at 15.50 eV.", "For light polarised along c, the ε₂ of the transitions between bands is already over 1 at 0.3 eV, the lowest energy that is looked at, so no onset is given. A clear window, in which it stays under 1 just above the plasmon, is looked for only where the plasmon lies under 5 eV.", "The absorption of a small sphere of it in water has no strong, clear peak between 0.5 and 5 eV, but rises to 41 μm² per μm³ by 5 eV. The sphere's plasmon needs ε₁ near −3.5 and a small ε₂.", "From 0.39 eV to 1.26 eV, ε₁ is negative for one polarisation and positive for another, and that is the widest of several such stretches. But to count as hyperbolic it has to be larger in size than ε₂ in both, and no such range is 0.05 eV wide. Within that stretch it comes nearest at 1.16 eV, where ε is 12 + 32i across c and −9.0 + 24i along c."]}, "run_times": {"this_property": ["r²SCAN single point with independent-particle optics (16 atoms, 288 k-points, 281 bands, k·p interpolation between the k-points): 8.7 min on 4 vCPUs (Intel Xeon)."]}}